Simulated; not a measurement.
{"formula": "Rb3Sr2PaTe6", "space_group": "C2/m", "property": "band gap", "method": {"name": "HSE06, without phonons or spin–orbit coupling, but for the values that name the coupling", "program": "dft", "known_error": "In our three tests on gaps that end in an empty f level, HSE06 without spin–orbit coupling lay 0 to 1.1 eV above the measured optical gap."}, "notes": ["The change that spin–orbit coupling makes to the gap is from HSE06 made self-consistent with it.", "Coordinates of k are in the reciprocal axes of the conventional cell.", "The remaining notes are on the crystal's structure and ground state.", "Few compounds of Pa have been made, so a missing competing phase is likelier than usual."], "structure": {"cell": {"a": 8.136, "b": 14.066, "c": 8.801, "beta": 107.92}, "sites": [["Rb", "2a", 0, 0, 0], ["Rb", "4g", 0, 0.3247, 0], ["Sr", "4h", 0, 0.1655, 0.5], ["Pa", "2d", 0, 0.5, 0.5], ["Te", "4i", 0.2661, 0, 0.7102], ["Te", "8j", 0.222, 0.3467, 0.7069]], "relaxed_in": "r²SCAN+rVV10", "starting_structure": "a calculated one from the Alexandria database"}, "values": {"band_gap_eV": 2.37, "gap_type": "direct", "valence_top_at": "zone-boundary point k = (0, 1, 0.5)", "conduction_bottom_at": "zone-boundary point k = (0, 1, 0.5)", "least_direct_gap_eV": 2.37, "band_gap_with_spin_orbit_eV": 2.06, "gap_type_with_spin_orbit": "indirect", "least_direct_gap_with_spin_orbit_eV": 2.13}, "ground_state": {"method": "r²SCAN+rVV10", "program": "dft", "energy_above_hull_meV_per_atom": 0, "band_gap_eV": 1.5, "band_gap_with_spin_orbit_eV": 1.27, "magnetic_order": "none"}, "run_times": {"this_property": ["HSE06 single point with band energies, 2 runs (12 atoms): 84 s (8 k-points, bands at 2 k-points) and 2.3 min (3×3×3 k-mesh, bands at 6 k-points) on 16 vCPUs.", "HSE06+SOC single point with band energies (12 atoms, 8 k-points, bands at 2 k-points): 3.6 min on 32 vCPUs (Intel Xeon).", "Together these used 2.9 vCPU-hours."]}}